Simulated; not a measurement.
{"formula": "Na4CrSbO6", "space_group": "C2", "property": "effective masses", "method": {"name": "r²SCAN+U without spin–orbit coupling or phonons, as the bare bands' conductivity masses, averaged over each edge's carriers at 300 K", "program": "The DFT code and BoltzTraP2 26.3.1"}, "notes": ["A carrier's mass is the harmonic mean over directions.", "The distance to the next band is the least at one k-point, among the states within 0.1 eV of the edge.", "The masses are averaged over magnetic domains.", "The moments are held in their order, which a real crystal may have lost at 300 K. Another order, even of nearly the same energy, can halve or double a heavy mass.", "These masses can depend strongly on the U, and with the same U two codes differed by a quarter in one of our tests. Real carriers in such a crystal may hop as small polarons, which are left out.", "The remaining notes are on the crystal's structure and ground state.", "In our tests on oxides, the gap in r²SCAN with a U missed measured ones by 0.5 eV on average, and was about as often too wide as too narrow.", "r²SCAN+U can choose the wrong magnetic order, or give one to a crystal that really has none."], "caution": "Some of these results are doubtful; see the notes after them.", "structure": {"cell": {"a": 5.383, "b": 9.318, "c": 5.676, "beta": 108.78}, "sites": [["Na", "2a", 0, 0, 0], ["Na", "2a", 0, 0.3152, 0], ["Na", "2a", 0, 0.6655, 0], ["Na", "2b", 0, 0.1587, 0.5], ["Cr", "2b", 0, 0.8264, 0.5], ["Sb", "2b", 0, 0.4918, 0.5], ["O", "4c", 0.1991, 0.6571, 0.707], ["O", "4c", 0.2412, 0.474, 0.2938], ["O", "4c", 0.2467, 0.8455, 0.2934]], "relaxed_in": "r²SCAN+U (U = 1 eV on Cr)", "starting_structure": "a calculated one from the Open Quantum Materials Database"}, "values": {"electron_mass_mₑ": 0.52, "electron_masses_by_direction_mₑ": {"at 6° from a": 0.48, "along b": 0.49, "at 6° from the normal to the ab plane": 0.59}, "electron_density_of_states_mass_mₑ": 0.5, "effective_density_of_conduction_states_at_300_K_per_cm3": 9e+18, "distance_to_the_next_conduction_band_of_its_spin_eV": 0.67, "hole_mass_mₑ": 20, "hole_masses_by_direction_mₑ": {"along b": 11, "at 6° from a": 28, "at 6° from the normal to the ab plane": 46}, "hole_density_of_states_mass_mₑ": 12, "effective_density_of_valence_states_at_300_K_per_cm3": 1.1e+21, "distance_to_the_next_valence_band_of_its_spin_eV": 0.06}, "ground_state": {"method": "r²SCAN+U", "program": "dft", "energy_above_hull_meV_per_atom": 0, "magnetic_order": "antiferromagnetic"}, "notes_on_the_results": {"notes": ["The magnetic cell is twice as large as the crystal's primitive cell. That folds the bands, so the next band can be the same one, brought from another wavevector."], "on_the_method": {"known_error": "We have no test on magnets or on bands as narrow as its holes', whose masses depend strongly on the functional and the U, and whose real carriers often hop as small polarons."}}, "run_times": {"this_property": ["r²SCAN+U single point with band energies, 5 runs (24 atoms, 144 k-points, spin-polarised): from 49 s (bands at 114 k-points) to 3.5 min (bands at 320 k-points) on 16 vCPUs, summing to 8.7 min.", "BoltzTraP2, band interpolation and Boltzmann transport (24 atoms, 8 bands, 586 irreducible k-points): 8 s on 4 vCPUs (AMD EPYC).", "Together these used 2.3 vCPU-hours."]}}